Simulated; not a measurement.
{"formula": "K3Pt2O4", "space_group": "Cmcm", "property": "surface energy and work function", "of": {"face": "(1 1 0)", "termination": "2 K, with KO2 at 0.31 Å beneath it as cut"}, "method": {"name": "r²SCAN on a slab", "program": "dft", "known_error": "In our r²SCAN tests on four faces of Fe and Ni, work functions were 0.25 to 1.0 eV too low, and Fe's mean surface energy matched measurement; other magnets' are untested."}, "notes": ["The slab was started in the crystal's magnetic order, and no other was tried at the face.", "The surface stress is rough: in our test on one face of a metal, it went from 0.8 to 1.9 N/m with the mesh and the thickness.", "The cut breaks 18.8 K–O (2.65 to 2.85 Å) bonds per nm², for the two new faces together.", "The slab is bare and stoichiometric. A learned potential (PET-OMat) chose its cut and starting positions, from which r²SCAN relaxed it. A reconstruction may have been missed, and no other thickness was tried.", "The values leave out spin–orbit coupling.", "The remaining notes are on the crystal's structure and ground state.", "The ground state's two gaps alone don't show whether spin–orbit coupling has inverted the bands.", "r²SCAN can choose the wrong magnetic order, or give one to a crystal that really has none."], "caution": "Some of these results are doubtful; see the notes after them.", "values": {"surface_energy_J_per_m2": 0.4, "work_function_eV": 2.5, "tensile_surface_stress_averaged_over_directions_N_per_m": 0.3, "outer_atoms_move_out_from_slab_middle_A": {"K": -0.1}}, "structure": {"cell": {"a": 6.06, "b": 9.278, "c": 11.522}, "sites": [["K", "4c", 0, 0.2825, 0.25], ["K", "8f", 0, 0.354, 0.5666], ["Pt", "4a", 0, 0, 0], ["Pt", "4c", 0, 0.9163, 0.25], ["O", "16h", 0.2094, 0.0878, 0.6139]], "relaxed_in": "r²SCAN", "starting_structure": "a measured one from the Crystallography Open Database", "slab": {"atoms": 54, "thickness_A": 15.2, "surface_cell": {"a": 5.54, "b": 11.52, "gamma": 90.0}}}, "ground_state": {"method": "r²SCAN", "program": "dft", "energy_above_hull_meV_per_atom": 0, "magnetic_order": "ferromagnetic", "kind_of_order_is_decided_in_this_method": false}, "notes_on_the_results": {"notes": ["The slab has a gap of 0.11 eV, at whose middle the Fermi level is taken.", "The atoms of so soft a crystal can stay where the learned potential left them, with forces under the limit, so the outer atoms' moves are unsure.", "The remaining notes are on the crystal's structure and ground state.", "The magnetic order is undecided, since the lowest states are too close to rank with confidence.", "In r²SCAN, a gap as narrow as this crystal's is often half the real one, or less."]}, "run_times": {"this_property": ["The learned potential PET-OMat, first guess at the structure, which DFT may not use (18 atoms): 10 s on 4 vCPUs (AMD EPYC).", "The learned potential PET-OMat, screening and relaxations of candidate slabs, 3 runs (at most 96 atoms): from 74 s (1 face) to 5.8 min (13 faces) on 16 vCPUs (AMD EPYC), summing to 8.6 min.", "r²SCAN relaxation in a fixed cell, 3 runs (54 atoms, spin-polarised, cell with vacuum): from 1.9 min (24 k-points, 5 steps) to 4.2 min (21 k-points, 6 steps) on 16 vCPUs (AMD EPYC), summing to 8.8 min.", "r²SCAN single point, 6 runs (spin-polarised): from 67 s (18 atoms, 650 k-points) to 5.1 min (54 atoms, 50 k-points, cell with vacuum) on 16 vCPUs (AMD EPYC), summing to 13 min.", "r²SCAN single point with band energies (54 atoms, 50 k-points, bands at 18 k-points, spin-polarised, cell with vacuum): 2.7 min on 16 vCPUs (AMD EPYC).", "Together these used 8.8 vCPU-hours.", "These runs were for 3 cuts of its faces together."]}}